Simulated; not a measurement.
{"formula": "MnRh6Ir", "space_group": "P4/mmm", "property": "magnetocrystalline anisotropy and orbital moments", "method": {"name": "r²SCAN with spin–orbit coupling, in the projected form, by second variation, summed by tetrahedra", "program": "dft", "known_error": "On 20 ferromagnetic metals in our tests, given their measured structures and orders, it had the measured easy direction for 16 and the anisotropy constant within a factor of two for 10, but another order can reverse its sign. r²SCAN has no unique form for spins that can tilt. On 60 random magnets with small cells, in the DFT code but with smearing, older PAW data and coarser k-meshes, the spin–orbit part in its multicollinear form, which we trust less, differed from the projected form's by a median of 21%, and had the other sign for 6. In the projected form, second variation came within 10% of self-consistent runs for 56 of the 58 of those that had both."}, "notes": ["With so heavy an element, second variation can be a third off a self-consistent result.", "The anisotropy is for 0 K, and includes the dipolar energy. We haven't tested the orbital moments against measurements.", "An element's sites are numbered as they come in the structure.", "The remaining notes are on the crystal's structure and ground state.", "r²SCAN can give a metal moments that are too large, or that the real one lacks, and can choose the wrong order."], "values": {"anisotropy_constant_MJ_per_m3": 0.96, "anisotropy_energy_meV_per_magnetic_atom": 0.66, "easy_axis": "a", "hard_axis": "c", "direction_is_clear_of_the_k_point_error": true, "orbital_moments_μB": {"spins along a": {"Mn": 0.025, "Rh1": 0.003, "Rh2": 0.019}, "spins along b": {"Mn": 0.028, "Rh1": -0.023, "Rh2": 0.009}}}, "structure": {"cell": {"a": 5.379, "c": 3.814}, "sites": [["Mn", "1a", 0, 0, 0], ["Rh", "2f", 0, 0.5, 0], ["Rh", "4k", 0.2517, 0.2517, 0.5], ["Ir", "1c", 0.5, 0.5, 0]], "relaxed_in": "r²SCAN", "starting_structure": "a calculated one from the Alexandria database"}, "ground_state": {"method": "r²SCAN", "program": "dft", "energy_above_hull_meV_per_atom": 10, "magnetic_order": "antiferromagnetic"}, "notes_on_the_results": {"notes": ["In the calculated order, spins are parallel out to 3.81 Å, and opposed in half of the Mn–Mn pairs at 5.38 Å and in half at 6.59 Å. The real crystal's pattern can be another.", "Spin–orbit coupling is added to the collinear state by second variation. In r²SCAN the spin moments within atomic spheres are Mn ±3.80, Rh2 ±0.11 μB.", "The easiest direction is a. Spins along b cost 0.66 meV per magnetic atom more, and along c, the hardest, 1.65. The barrier between the first two is K = 0.96 MJ/m³, to within about 0.09 from the k-points and how they are summed. The order has less symmetry than the crystal, and this is for the domain whose spins are reversed by the shortest step along b and kept by that along a.", "In meV per magnetic atom, the energy along b less that along a is made of +0.70 from spin–orbit coupling in second variation with smearing, −0.09 from removing the smearing and +0.04 from the dipolar fields between the atoms (without a sample's shape). Half the change in each element's spin–orbit energy is Mn +0.07, Rh +0.83, Ir −0.23. That splits what two elements cause together equally between them, and would add up to the first part if second order were exact.", "Orbital moments are means over a site's atoms, projected on orthogonalised (Löwdin) atomic orbitals, in second variation, and positive where parallel to the atom's spin.", "The dipolar part is summed over the spin density of the run without spin–orbit coupling. It leaves out each atom's field on itself, taking an atom to be all the points that lie nearest to it. With touching spheres as the atoms, it would be +0.05 meV per magnetic atom, in place of +0.04.", "In its projected form, r²SCAN sees the spin density only along the direction that is being tested, so a tilt of the spins away from that direction has no exchange field.", "The finest k-mesh has 5,832 points. The directions' energies are summed on it by tetrahedra, which have no smearing but converge more slowly with the k-mesh. The density, the spin and orbital moments and the elements' shares have a Gaussian smearing of 0.1 eV. The PAW data and the cutoff, of 627 eV, are the defaults of the DFT code."]}, "run_times": {"this_property": ["r²SCAN single point (16 atoms, 216 k-points, spin-polarised): 1.9 min on 8 vCPUs (Intel Xeon).", "NumPy and SciPy, dipolar sum over the spin density: 12 s on 8 vCPUs (Intel Xeon).", "r²SCAN single point with force-theorem magnetic anisotropy, continued from the converged state, 2 runs (16 atoms, 216 k-points, spin-polarised): 13 min (1,728-point k-mesh for the non-self-consistent bands) and 34 min (5,832-point k-mesh for the non-self-consistent bands) on 8 vCPUs (Intel Xeon).", "Together these used 6.5 vCPU-hours."]}}